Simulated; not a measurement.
{"formula": "NbRhAs2", "space_group": "Pnma", "property": "optical response and colour of a metal", "method": {"name": "r²SCAN", "program": "dft", "known_error": "In our tests on 21 metals, its reflectance near 633 nm missed the measured one by 4 percentage points in the median, but by 19 to 28 in copper, TiN and AuAl₂, and in an earlier test by 38 in VN."}, "notes": ["The spectrum is that of independent particles, without local fields or spin–orbit coupling. The free electrons' damping isn't calculated, but taken as 0.1 eV. The transitions between bands are smeared by 0.1 eV, and their lifetimes, which would smooth peaks and dips, are left out.", "A reflectance is a flat surface's at normal incidence, and the colour is that of its mirror reflection in daylight. They and ε are means over polarisations. The film is free-standing and has that mean ε, and the sunlight is AM1.5G. The sphere is far smaller than the wavelength, and a value for a range is a mean over photon energy.", "The lowest plasmon is taken as the first energy at which ε₁ rises through zero with an ε₂ under 2, or under 5 if that zero is sharp. The strongest peak of energy loss can lie far higher. Over 8 eV ε₁ often grazes zero, so the plasmon can be many eV wide, and another zero could have counted. Its energy hasn't been tested against measurement."], "values": {"unscreened_plasma_energy_of_free_electrons_eV": 3.13, "least_unscreened_plasma_energy_over_polarisations_eV": 2.55, "polarisation_of_plasmon_and_onset": "along b", "lowest_plasmon_eV": 21.03, "interband_onset_eV": null, "reflectance_percent": {"450 nm": 47, "550 nm": 48, "633 nm": 47, "650 nm": 47}, "permittivity_at_633_nm": {"ε1": 9.6, "ε2": 18}, "interband_ε2": {"0.5 eV": 62, "0.75 eV": 40, "1 eV": 31, "1.25 eV": 20, "1.5 eV": 18, "2 eV": 18, "3 eV": 18, "5 eV": 13}, "colour_CIELAB": {"L*": 75, "a*": -1, "b*": 0, "C*": 1}, "sunlight_absorbed_by_an_opaque_piece_percent": 48, "daylight_through_a_10_nm_film_percent": 23, "width_of_hyperbolic_range_eV": 0.0, "absorption_of_a_small_sphere_in_water_um2_per_um3": {"400 to 700 nm": 10, "700 to 1350 nm": 5.6}, "mean_interband_ε2_from_800_to_2500_nm": 31}, "structure": {"cell": {"a": 5.705, "b": 3.558, "c": 12.856}, "sites": [["Nb", "4c", 0.0033, 0.25, 0.1721], ["Rh", "4c", 0.0078, 0.25, 0.4093], ["As", "4c", 0.1601, 0.25, 0.6964], ["As", "4c", 0.1871, 0.25, 0.9623]], "relaxed_in": "r²SCAN", "starting_structure": "a calculated one from the Alexandria database"}, "ground_state": {"method": "r²SCAN", "program": "dft", "energy_above_hull_meV_per_atom": 15, "magnetic_order": "none"}, "notes_on_the_results": {"notes": ["The free electrons' plasma energy is 3.13 eV (3.4 along a, 3.4 along b and 2.5 along c). The plasmon is given for light polarised along b, where the crystal conducts best. That polarisation's ε₁ first rises through zero at 1.64 eV, but with an ε₂ of 15 that is too damped to count as a plasmon. The lowest zero that is sharp, or has little loss, is the plasmon at 21.03 eV.", "For light polarised along b, the ε₂ of the transitions between bands is already over 1 at 0.3 eV, the lowest energy that is looked at, so no onset is given. A clear window, in which it stays under 1 just above the plasmon, is looked for only where the plasmon lies under 5 eV.", "At 633 nm, depending on the polarisation, it reflects 48% along a, 44% along b and 49% along c, a contrast of 5 points.", "The absorption of a small sphere of it in water has no strong, clear peak between 0.5 and 5 eV, but rises to 38 μm² per μm³ by 5 eV. The sphere's plasmon needs ε₁ near −3.5 and a small ε₂.", "From 0.42 eV to 1.63 eV, ε₁ is negative for one polarisation and positive for another, and that is the widest of several such stretches. But to count as hyperbolic it has to be larger in size than ε₂ in both, and no such range is 0.05 eV wide. Within that stretch it comes nearest at 1.29 eV, where ε is 7.4 + 18i along a, −9.2 + 23i along b and 6.8 + 17i along c."]}, "run_times": {"this_property": ["r²SCAN single point with independent-particle optics (16 atoms, 240 k-points, 120-point k-mesh for the optics, 240 bands, k·p interpolation between the k-points): 4.0 min on 4 vCPUs (AMD EPYC)."]}}